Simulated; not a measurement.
{"formula": "Cu2HgGeSe3S", "space_group": "Cm", "property": "Seebeck coefficient against doping and temperature", "of": {"carriers": "holes"}, "method": {"name": "Boltzmann equation at a constant relaxation time, on r²SCAN's bands with spin–orbit coupling", "program": "The DFT code and BoltzTraP2 26.3.1", "known_error": "In our tests on six undoped semimetals at 300 K, it had the wrong sign in four, and missed the measured coefficients by 9 to 177 μV/K. In later tests with the DFT code on ScAs and WSi₂, whose bands overlap by over 1 eV, it had the right signs, and missed their small coefficients by up to 7 μV/K. In our tests on 18 doped crystals with gaps under 1 eV in r²SCAN, it missed 76 measured coefficients by 24 μV/K in the median, and nine in ten by under 100."}, "notes": ["BoltzTraP2 interpolated the bands from 532 k-points that symmetry leaves distinct, and misses further points near the edges by about 3 meV.", "The undoped values hang on the gap, and the coefficient above all on the assumption that electrons and holes have the same relaxation time.", "Each mass is that of one parabolic band with as many holes and the same conductivity or Seebeck coefficient. Those are of the holes alone, and count the undoped crystal's own among them.", "The values without an axis are for grains of all orientations side by side. In so low a symmetry the axes are the conductivity's principal ones, which are found anew at each doping and temperature.", "While one sign of carrier conducts, the coefficient depends on how the relaxation time changes with energy, and not on its length. The second set of values has scattering in proportion to the density of states, which in doped crystals missed measurements by more, nearly always falling short, and sometimes had the wrong sign.", "Doping only moves the Fermi level in the static crystal's bands, which is crude at 10²¹ per cm³. Phonon drag and polarons are left out, and whether the crystal can be so doped or so heated isn't calculated.", "The remaining notes are on the crystal's structure and ground state.", "r²SCAN puts Cu's and Ag's filled d levels too high, so such a compound's gap is typically 0.6 to 1.1 eV too narrow, and can close."], "caution": "Some of these results are doubtful; see the notes after them.", "values": {"net_doping_per_cm3": [1e+18, 1e+19, 1e+20, 1e+21], "seebeck_coefficient_microvolt_per_K": {"300 K": [-39, 216, 164, 63], "600 K": [-54, 38, 241, 118], "900 K": [-70, -35, 204, 159]}, "seebeck_coefficient_with_scattering_by_density_of_states_microvolt_per_K": {"300 K": [-100, -176, -10, 28], "600 K": [-52, -77, -150, 27], "900 K": [-35, -44, -103, -47]}, "seebeck_coefficient_by_axis_microvolt_per_K": {"best conducting": {"300 K": [-2, 224, 143, 54], "600 K": [-30, 66, 222, 105], "900 K": [-44, -9, 203, 147]}, "second": {"300 K": [-63, 217, 180, 67], "600 K": [-65, 25, 254, 126], "900 K": [-82, -47, 208, 168]}, "third": {"300 K": [-79, 193, 200, 70], "600 K": [-73, 9, 263, 127], "900 K": [-86, -55, 201, 164]}}, "conductivity_over_relaxation_time_1e18_per_ohm_m_s": {"300 K": [0.36, 0.48, 3.5, 30], "600 K": [1.4, 1.3, 3.4, 29], "900 K": [3.2, 3.0, 3.8, 26]}, "conductivity_over_relaxation_time_by_axis_1e18_per_ohm_m_s": {"best conducting": {"300 K": [0.49, 0.82, 5.6, 36], "600 K": [1.7, 1.6, 4.7, 34], "900 K": [3.5, 3.3, 4.8, 30]}, "second": {"300 K": [0.32, 0.37, 2.8, 29], "600 K": [1.4, 1.2, 3.0, 28], "900 K": [3.2, 3.0, 3.7, 26]}, "third": {"300 K": [0.27, 0.26, 2.0, 25], "600 K": [1.2, 1.0, 2.4, 24], "900 K": [2.9, 2.7, 3.1, 22]}}, "undoped_seebeck_coefficient_microvolt_per_K": {"300 K": -77, "600 K": -62, "900 K": -73}, "undoped_seebeck_coefficient_with_scattering_by_density_of_states_microvolt_per_K": {"300 K": -79, "600 K": -49, "900 K": -34}, "undoped_seebeck_coefficient_by_axis_microvolt_per_K": {"best conducting": {"300 K": -51, "600 K": -40, "900 K": -48}, "second": {"300 K": -93, "600 K": -73, "900 K": -85}, "third": {"300 K": -100, "600 K": -80, "900 K": -90}}, "undoped_conductivity_over_relaxation_time_1e18_per_ohm_m_s": {"300 K": 0.42, "600 K": 1.5, "900 K": 3.3}, "undoped_conductivity_over_relaxation_time_by_axis_1e18_per_ohm_m_s": {"best conducting": {"300 K": 0.55, "600 K": 1.7, "900 K": 3.6}, "second": {"300 K": 0.39, "600 K": 1.4, "900 K": 3.3}, "third": {"300 K": 0.34, "600 K": 1.3, "900 K": 3.0}}, "undoped_carriers_of_each_sign_per_cm3": {"300 K": 1.1e+18, "600 K": 5.9e+18, "900 K": 1.8e+19}, "fermi_level_below_the_valence_band_top_eV": {"300 K": [-0.06, -0.01, 0.06, 0.22], "600 K": [-0.14, -0.1, 0.01, 0.2], "900 K": [-0.19, -0.17, -0.06, 0.16]}, "conductivity_mass_in_electron_masses": {"300 K": [0.69, 0.71, 0.82, 0.93], "600 K": [0.85, 0.85, 0.88, 0.98], "900 K": [0.96, 0.96, 0.98, 1.1]}, "seebeck_mass_in_electron_masses": {"300 K": [1.1, 1.1, 1.5, 2.1], "600 K": [1.7, 1.7, 1.8, 2.2], "900 K": [2.0, 2.0, 2.0, 2.2]}, "highest_power_factor_over_relaxation_time_1e10_W_per_m_K2_s": {"300 K": 13, "600 K": 40, "900 K": 66}, "doping_at_that_power_factor_per_cm3": {"300 K": 5e+20, "600 K": 1e+21, "900 K": 1e+21}, "seebeck_coefficient_at_that_power_factor_microvolt_per_K": {"300 K": 90, "600 K": 118, "900 K": 159}, "with_a_coefficient_of_at_least_100_microvolt_per_K": {"highest_power_factor_over_relaxation_time_1e10_W_per_m_K2_s": {"300 K": 13}, "doping_at_that_power_factor_per_cm3": {"300 K": 4e+20}, "seebeck_coefficient_at_that_power_factor_microvolt_per_K": {"300 K": 100}}, "gap_of_these_bands_eV": 0.03}, "structure": {"cell": {"a": 8.075, "b": 8.102, "c": 6.767, "beta": 126.16}, "sites": [["Cu", "4b", 0, 0.2353, 0], ["Hg", "2a", 0.4936, 0, 0.4832], ["Ge", "2a", 0.9997, 0, 0.481], ["Se", "2a", 0.631, 0, 0.2065], ["Se", "4b", 0.1321, 0.2291, 0.7593], ["S", "2a", 0.0923, 0, 0.2219]], "relaxed_in": "r²SCAN", "starting_structure": "a calculated one from the Open Quantum Materials Database"}, "ground_state": {"method": "r²SCAN", "program": "dft", "energy_above_hull_meV_per_atom": 11, "magnetic_order": "none"}, "notes_on_the_results": {"notes": ["The undoped crystal's own electrons and holes change the coefficient by 10 μV/K or more up to 10¹⁹ per cm³ at 300 K, up to 10²⁰ at 600 K and up to 10²⁰ at 900 K, and the second set's often at heavier doping and lower temperature too. Those values, of which some even have their sign reversed, hang on the gap, and on giving electrons and holes the same relaxation time. r²SCAN usually makes a gap too narrow. HSE06 gives these bands a gap of 0.58 eV.", "The bands have a gap of 0.03 eV, against a gap or overlap of under 0.05 eV without spin–orbit coupling. A narrow gap or an overlap can change much with the method, and these results with it.", "Within 0.3 eV of their top, the valence bands have maxima at a point near k = (0.04, 0.01, −0.04) (one valley, with one spin), at Γ (one valley, with one spin, 0.02 eV lower) and at Γ (one valley, 0.15 eV lower). Here k is in the reciprocal axes of the conventional cell. Valleys with a barrier of under 15 meV between them count as one. Where the coupling parts the spins, a valley that is named for a point may lie beside it.", "If the real crystal has a gap, even HSE06 may leave it too narrow or closed, since the structure was relaxed without one, which can move the bonds that set it.", "The highest power factor is sought among the dopings of 10¹⁷ to 10²¹ per cm³ that give the coefficient the carriers' own sign, and leave the Fermi level within 0.5 eV of the gap. At 600 and 900 K it is still rising at one of those limits. At 300 K its coefficient is under 100 μV/K in size, so the carriers' own conduction of heat would leave a poor thermoelectric."]}, "run_times": {"this_property": ["r²SCAN+SOC single point with band energies, 4 runs (8 atoms, 294 k-points): from 49 s (bands at 34 k-points) to 1.8 min (bands at 231 k-points) on 16 vCPUs (AMD EPYC), summing to 5.2 min.", "BoltzTraP2, band interpolation and Boltzmann transport (8 atoms, 10 bands, 532 irreducible k-points): 40 s on 4 vCPUs (AMD EPYC).", "BoltzTraP2, band interpolation and search for valleys (8 atoms, 10 bands, 532 irreducible k-points): 32 s on 4 vCPUs (AMD EPYC).", "Together these used 89 vCPU-minutes."]}}